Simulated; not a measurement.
{"film": "amorphous In–Ga–Zn oxide (In:Ga:Zn = 1:3:2)", "defect": "an oxygen vacancy", "method": "Plane-wave PAW DFT in VASP 6.6.1, with the potentials In_d, Ga_d_GW, Zn, O and H, at 450 eV, in a periodic amorphous cell of about 72 metal atoms, made self-consistent at the one k-point (¼, ¼, ¼). Each run begins with a rough one in PBEsol, which in a charged cell gives a BRMIX warning, as it starts from neutral atoms. Every run is a single point at a structure that r²SCAN relaxed in our DFT code, in a cell that a learned potential had quenched. A defect's structure is a minimum from a search about one site. It needn't be the lowest there, nor its charge the stable one. The cell has one defect for about 100 O, and a uniform background cancels any charge. Its O are matched to the perfect film's by the least movement, which also names any vacant site, and a distance from the defect is from the nearest of that site and its H. r²SCAN and LAK are meta-GGAs, and HSE06 is a screened hybrid. A shift is a core electron's binding energy, as XPS sees it, less its element's mean in the perfect cell. An initial-state shift has no hole, and is that of the depth of r²SCAN's 1s level, for the metals too. A shift with the hole comes from the cost in total energy of taking an electron from one atom's O 1s, In 3d, Ga 2p or Zn 2p shell and out of the cell, while the valence electrons relax, without spin, and the atoms and the other core electrons are held. That cost less the 1s level's depth is set against its mean over eight O, or two atoms of that metal, drawn at random from the perfect cell, and the difference is added to the initial-state shift. A defect's cell is aligned with the perfect one on the levels of the half of the atoms that lie furthest from the defect. The atoms described are any hydroxyl's O, the nearest metal to any H on metal and, where electrons are trapped, the nearby metal or pair of metals whose spheres gain most s electrons in r²SCAN. Beside an H, those must also match the metals that hold the electrons in our DFT code. If that leaves no O or no metal, the most changed one is added, which is that within 4 Å whose 1s level the defect moves most, up or down. In, Ga and Zn count as bonded to O within 2.65, 2.35 and 2.5 Å, and to H within 2.45, 2.2 and 2.25, and H to O within 1.3.", "film's_making": "The film is modelled by 8 cubic, periodic and stoichiometric cells of 168 atoms, with no surface and no hydrogen of their own. A learned potential cooled each from a melt, at 10 K/ps from 1,900 to 700 K, at no pressure. r²SCAN relaxed the cells to zero pressure, though a cube keeps a shear stress of about 1 GPa, and aged them: it put a vacancy (neutral, and +2) or a proton at each O, or a hydride beside each metal atom, relaxed, undid that and relaxed again, and kept any form that was over 0.04 eV lower with no O–O or metal–metal bond. A wider search can still find lower ones. A sputtered or ALD film isn't made so, and its structure may differ.", "known_errors": "An initial-state shift can have the wrong sign beside a defect: in our first 450 or so defects, r²SCAN's hole added 0.4 to 1.0 eV at a hydroxyl, and took 0.3 to 1.0 eV from a metal with trapped electrons, 0.2 ± 0.1 from a hydride's metal and 0.1 ± 0.2 from an O beside a vacancy. Beside a charged defect that was alone, with no free carriers, the shifts would be roughly 0.2 eV higher for each positive charge and lower for each negative one, which can be 100% of them, and that isn't added. The few drawn atoms leave the zero of the shifts with a hole unsure by about 0.04 eV, or 8% of a shift of 0.5 eV. In five defects' cells, a cutoff of 600 eV or four k-points moved r²SCAN's shifts by at most 0.01 eV, or 2% of their mean size. Between gases, such shifts were within about 5% of those of PySCF with all electrons, though each metal had only two or three gases. No larger cell was tried, and no second code has repeated a film.", "lab_check": "Against hydroxyls' measured O 1s shifts in eight crystalline hydroxides and oxyhydroxides, r²SCAN's were 14% (0.16 eV) off on average, mostly too small, which passes our bar of 25%. LAK's and HSE06's were 12% off. In amorphous InGaZnO₄, ZnGa₂O₄ and ZnAl₂O₄, seven separations of O 1s from a metal's line, less the same in that metal's own oxide, were 92% (0.23 eV) off in r²SCAN, which misses that bar, though the sources themselves scatter by 0.1 to 0.3 eV. The shifts of metal–metal bonds in GaSe and InSe had the right sign and were 33% too small, but are too few for a test. No shift at a vacancy or a hydride was checked.", "series": "XPS shifts: oxygen vacancies in amorphous In–Ga–Zn oxide (In:Ga:Zn = 1:3:2)", "cell": {"name": "cell 5, site 78", "atoms_with_no_defect": "In12 Ga36 Zn24 O96", "side_Å": 12.89, "film's_density_g/cm³": 5.48}, "charge": "+2", "metals_about_the_vacant_site_in_the_perfect_film": "InGaZn2", "atoms_within_4_Å_of_the_defect_or_described_below,_by_their_numbers_in_this_cell,_xyz_in_Å": "the vacant site: 0.00 0.00 0.00; Ga 28: -0.81 1.54 0.74; O 96: 0.57 2.00 -0.47; O 148: -1.82 0.08 1.24; Zn 69: 1.33 -1.52 1.09; Zn 61: -1.30 -1.61 -1.08; O 166: 0.00 -2.46 -0.01; O 145: 2.32 0.16 1.19; In 2: 2.53 0.85 -0.78; O 155: 2.28 -1.16 -1.36; O 88: 0.10 1.91 2.35; O 147: 0.48 -1.11 2.97; O 157: -1.96 2.56 -0.36; O 144: -0.50 -1.63 -2.81; Zn 52: -1.47 -1.41 2.66; O 136: -3.11 -1.25 -0.75; Ga 35: 1.29 -1.98 -2.66; Ga 16: -3.62 -0.30 0.73; Ga 23: -0.74 3.20 -1.75; Ga 40: 0.63 0.65 3.61", "atoms": [{"line": "O 1s of atom 166", "is": "the most changed O within 4 Å", "neighbours_(and_how_many_O_each_metal_has)": "Zn at 1.89 Å (3 O), Zn at 1.96 Å (4 O), Zn at 2.00 Å (4 O), Zn at 2.10 Å (4 O)", "from_the_defect_Å": 2.46, "in_the_perfect_film": "Zn at 1.91 Å (4 O), Zn at 1.94 Å (4 O), Zn at 1.97 Å (4 O), Zn at 2.01 Å (5 O)", "moved_from_there_Å": 0.19, "initial-state_shift_in_r²SCAN_eV": 0.14, "of_which_the_change_from_the_perfect_film_eV": 0.8, "shift_with_the_hole_eV": {"r²SCAN": 0.0, "LAK": -0.03, "HSE06": -0.01}}, {"line": "Zn 2p of atom 61", "is": "the most changed metal within 4 Å", "neighbours": "O at 1.87, 1.89 and 1.90 Å; nearest metal Zn at 2.78 Å", "from_the_defect_Å": 2.33, "in_the_perfect_film": "O at 1.93, 1.94, 1.94 and 1.94 Å; nearest metal Zn at 2.92 Å", "moved_from_there_Å": 0.39, "initial-state_shift_in_r²SCAN_eV": 0.86, "of_which_the_change_from_the_perfect_film_eV": 1.09, "shift_with_the_hole_eV": {"r²SCAN": 0.66, "LAK": 0.61, "HSE06": 0.7}}], "other_atoms_within_4_Å": {"columns": "the atom (and its neighbours), its distance from the defect in Å, its initial-state shift in r²SCAN, and the change in that from the perfect film, in eV", "rows": ["Ga 28 (4 O) 1.89 0.73 0.15", "O 96 (In2Ga2) 2.14 0.48 0.07", "O 148 (Ga2Zn) 2.20 0.53 0.31", "Zn 69 (4 O, was 5 O) 2.30 0.55 0.64", "O 145 (InGaZn) 2.62 -0.16 0.29", "In 2 (6 O) 2.78 -0.19 -0.34", "O 155 (InGa2) 2.90 0.10 0.03", "O 88 (Ga3) 3.02 0.76 -0.27", "O 147 (GaZn3) 3.21 0.55 -0.04", "O 157 (Ga2Zn2) 3.24 0.67 -0.27", "O 144 (InGaZn) 3.28 0.22 0.22", "Zn 52 (4 O) 3.35 0.13 0.12", "O 136 (Ga2Zn) 3.43 0.32 0.08", "Ga 35 (4 O) 3.55 0.25 -0.02", "Ga 16 (4 O) 3.70 0.45 0.46", "Ga 23 (5 O) 3.72 0.09 -0.09", "Ga 40 (4 O) 3.72 0.18 -0.17"]}, "initial-state_shifts_in_r²SCAN_of_the_cell's_95_O": {"mean_change_from_the_perfect_film_of_the_10_within_4_Å_eV": 0.12, "greatest_eV": {"here": 0.9, "at_the_same_sites_in_the_perfect_film": 1.03}, "number_over_+0.8_eV": {"here": 2, "at_the_same_sites_in_the_perfect_film": 2}}, "rough_addition_to_the_shifts_beside_the_defect_if_it_were_alone,_with_no_background_or_free_carriers,_as_a_point_charge_in_the_film's_calculated_static_permittivity_eV": 0.46, "mean_seconds_for_one_hole_on_16_vCPUs,_with_the_last_two_starting_from_r²SCAN's_orbitals": {"the start in PBEsol": 338, "r²SCAN": 532, "LAK": 523, "HSE06": 3573}, "run_times": ["r²SCAN ground state, with core levels and field gradients, in VASP, 2 runs (167 to 168 atoms): 504 to 701 s each on 16 vCPUs (Intel Xeon).", "single points with a core hole in r²SCAN, then LAK, then HSE06, in VASP, 2 runs (167 atoms): 4,857 to 5,078 s each on 16 vCPUs (AMD EPYC).", "LAK ground state, with core levels and field gradients, in VASP (167 atoms): 782 s on 16 vCPUs (AMD EPYC).", "HSE06 ground state, with core levels and field gradients, in VASP (167 atoms): 3,230 s on 16 vCPUs (AMD EPYC)."]}